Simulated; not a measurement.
{"film": "Mo", "face": "Mo(321)", "precursor": "MoCl5", "co_reactants": ["H2"], "about": "A calculated cycle of thermal atomic layer deposition (ALD), in growth on one face of the film itself, so it says nothing of nucleation on another material. Its values are calculated, and use a measurement only where they say so. The precursor and the process may never have been tried, and volatility wasn't calculated. * marks an adsorbed species, (g) a gas and (s) a solid. Formulas show which atoms are joined, and no multiple bonds.", "caveat": "In rev-vdW-DF2's tests of this slab with Cl, CO and an adatom, a finer k-mesh than the energies' moved an energy of adsorption by up to 0.02 eV (0.9%), a wider cell (where the site was the same) by 0.010 eV (0.5%), and more held layers by 0.007 eV (0.4%), where the percentages are of those energies' mean size.", "series": ["Thermal ALD on Mo(321) with H2, in which the metal's precursor changes", "Thermal ALD on Mo(321) from MoCl5, in which the co-reactant changes", "Thermal ALD from MoCl5 and H2, in which the film or its face changes"], "conditions": "MoCl5 at 10 Pa for 2 s, then H2 at 100 Pa for 10 s, each followed by 5 s in vacuum.", "method": {"slab": "The slab was cut from the crystal at rev-vdW-DF2's lattice (a = 3.149 Å), and is 8.2 Å thick, with its lowest 45% of atoms held. It has narrow (110) terraces, between close-packed steps.", "dft": "Plane-wave PAW DFT in our DFT code. Each adsorbed fragment and each step was calculated alone on a slab about 11 to 14 Å wide. Learned potentials proposed poses and paths, and rev-vdW-DF2 gave the structures and the adsorbates' harmonic vibrations. r²SCAN+rVV10, optB88-vdW and RPBE are single points on those. optB88-vdW is close kin to rev-vdW-DF2, so their agreement shows little. RPBE has no dispersion, and can leave a molecule unbound on those structures, which acts as a false barrier to its landing, so its kinetics means little for bulky precursors.", "network": "The steps were listed by rule: the loss of each ligand, the scissions of small fragments, chosen transfers of H and of ligands, and the ways to volatile products. A step outside that list may be faster. A metal complex or silane that any of our cycles doses is taken only in the pose in which it lands, even where a step makes it on the face. Some have a form that is lower by 0.2 to about 2 eV, so such a step can be far too slow.", "rates": "Harmonic transition-state theory, on the adsorbates' own modes less a saddle's lowest, with those under 50 cm⁻¹ raised to that, and ideal gases with their full entropy. There's no tunnelling, and equivalent paths count once. Diffusion and a molecule's landing in its adsorbed state are assumed to have no barrier. An atom joins or leaves a solid, with no barrier, as a bare adatom. On a flat face a lone one usually lies well above the solid, so the last ligand may leave more easily at a real step or island. A metal atom can also do so with one of the face's O, as at a kink, and in a further run with one halogen. Either can give etching, which may or may not be real. Where DFT's layers of a compound film's own elements, or of Al or Zn, gather into islands, atoms also pass straight between those and the solids, which can speed etching as well as growth, though a step's values are a lone adatom's. Other atoms first have to leave theirs.", "simulation": "Our own mean-field rate equations, with 15 sites a nm² and nothing fitted to measurements, ran from the clean face for up to 100 cycles. Residues can go on building up for thousands, so even a growth that isn't marked as still changing may later fall, or stop. By-products never return, one with a metal, Si or B but no C or H leaves no faster than its vapour pressure in that functional allows (where it isn't also a reactant, and the calculated solids and 100 Pa of O2 can make it up; RPBE's is often many powers of ten above the others', and can give false etching), and the face keeps its structure. In a cycle, residues stay on top and block the face, and a solid that their chemical potentials favour is only noted. The precursor was also run by itself, on the steps that all its cycles on this face share, and once more with its metal's carbides, nitrides, oxides and phosphides free to grow and one atomic layer of the film within reach. Any carbon of its own can also become graphite, with no barrier, in a third such run, and in no other. In those three its own O, and its N except on a nitride, are crowded as its other fragments are. No other solid has a surface of its own, so the model can miss the growth of an oxide that ends a real window. The cycles ended sooner only where they repeated exactly, or were very slow to integrate. Any others are marked as still changing if their deposit varied by over 5% plus 0.005 atoms a nm² in the last 30, unless they swing. A swing's mean can depend on the time steps. Bare foreign adatoms that are under 1e-20 a site name no solid, unless the face also holds islands of them, or bare carbon chains.", "crowding": "A fragment's binding weakens as in DFT's layers of it, or of one with the same two or more atoms other than H, and steeply beyond the densest, which a small cell can make too sharp for a large ligand. Any other, and NH3, is raised by the layer's spreading pressure times its van der Waals footprint, and if it's volatile by at most its binding. Any attraction in DFT's layers is left out, unless single atoms gather into islands. A gas with a calculated vapour pressure counts as volatile above 1e-4 Pa, a sharp switch that can itself start or stop the growth. Only this cycle's own layers lend their curves, so another cycle on this face may crowd the same fragment differently. A molecule that may lie on top of the layer takes almost no room, so one that evaporates slowly can pile up past a layer. A metal complex's saddle is raised as its reactants are, and any other by the mean of its two sides. There are no hydrogen bonds between unlike species, so NH3 and H2O are hindered too much. In 5678 of our rev-vdW-DF2 calculations of a fragment or a saddle in a layer of another, made after this rule was chosen, the mean rise was 0.52 eV, and 0.80 eV by this rule, whose mean error was 0.50 eV (77% of the rises' mean size). 40% of those layers were of O, CO, Cl or F, and 75% on pure metals. A full layer can jam, since a step's products need their whole size in it, which can give a false lack of growth. Growth can be very sensitive to those sizes: making one residue 7% smaller cut one cycle's a hundredfold, and giving fragments that differ only in H their own sizes, in place of one, moved some onsets by over 200 K, in several functionals alike. The model also assumes that H crowds only H, that bare metal atoms crowd only each other, that a co-reactant's own O, N, halogen, Si, B, Al or Zn species crowd only each other (but for O beside a halide or oxide precursor), and that all the rest crowd each other. In DFT's layers those groups do crowd each other. The assumption stands in for a real layer's defects and for reactions on top of it, so the groups' amounts can add up to more than a real face holds. One further run has a single group."}, "checks_against_measurements": ["This model missed our pass mark against published processes (70% of each outcome right, and temperatures within 50 K, better than guessing their median and 75% in order). So did an earlier version, whose cases guided its changes. It ran at its own doses, on flat faces, and is fitted to no case, but wasn't built blind to any. Growth counted, self-limited or not, at any temperature that the paper tried, unless one foreign solid stayed favoured. The figures are rev-vdW-DF2's. Its new cases are too few for a pass. Of 6 processes that grew the metal, it grew it in 3, but all of those are just old cases with one more dose. In 6 that grew an oxide or a nitride, it grew no metal, but nothing else either. For 7 precursors, its temperatures of decomposition were a mean 219 K from the published ones (42% of the absolute temperature; +162 K with its sign), or 120 K (23%; +40 K) if their carbon can become graphite, against 85 K for guessing their median. Many of the published ones are only upper bounds, and one is disputed. On the old cases, which are no test of the changes, it grew the metal in 19 of the 24 that did (RPBE in 4, and rev-vdW-DF2 in 2 if every adsorbate crowds every other), and wrongly in 3 of the 11 that didn't. It was off by 78 K (16%; +58 K) in 18 lowest reported temperatures of growth, against 47 K for guessing, and by 267 K (50%; +255 K) in 8 of decomposition, or 126 K (24%; +37 K) with graphite, against 86 K. Temperatures outside 50 to 650 °C count as those ends, and without graphite 9 of the 15 precursors didn't decompose below 650 °C. Most of the processes that grew the metal burn the ligands of Ru, Rh or Ir, and none confirms the model's growth from a chloride, or of a silicide or an aluminide.", "Against the tabulated enthalpies of 26 whole reactions of 12 precursors (halides, carbonyls and RuO₄), for each molecule of precursor, the mean absolute error was 1.57 eV (47% of the mean size) in rev-vdW-DF2, 1.59 (47%) in r²SCAN+rVV10, 1.94 (57%) in optB88-vdW and 1.76 (52%) in RPBE. Every one was too far uphill in every method, so the methods' spread doesn't show this error. VASP repeated three of them in all but RPBE, and was a further 0.05 to 0.36 eV uphill (2% to 13% of the error). In rev-vdW-DF2, 93 differences between them of over 0.3 eV (5.1 on average) were 15% off, and 95% had the right sign. So rev-vdW-DF2 missed our pass mark (0.5 eV and 15%). For 3 that burn two precursors' ligands, the mean absolute error was 5.53 eV (8.9% of the mean size) in rev-vdW-DF2, 4.46 (7.1%) in r²SCAN+rVV10, 5.67 (9.1%) in optB88-vdW and 4.88 (7.8%) in RPBE. So rev-vdW-DF2 missed our pass mark (the same).", "Against 15 barriers of small molecules on Ru, Rh, Ir and NiAl, derived from measurements (three are those of functionals that match molecular beams, one of them RPBE), the mean absolute error was 0.41 eV (46% of the mean size) in rev-vdW-DF2, 0.50 (55%) in r²SCAN+rVV10, 0.35 (39%) in optB88-vdW and 0.16 (18%) in RPBE. On average rev-vdW-DF2 put the 7 from the gas 0.56 eV (77%) too low, the 5 splittings on the surface 0.29 eV (31%) too low and the 3 recombinations 0.28 eV (22%) too high. In rev-vdW-DF2, 29 differences between them of over 0.2 eV (0.87 on average) were 58% off, and 86% had the right sign. So rev-vdW-DF2 missed our pass mark (0.2 eV and 25%, with differences under 50% off and 85% right in sign). RPBE met it. Trends between faces are barely tested. No measured case had a halogen, a precursor or a large ligand, or was on Mo or a silicide.", "Against 9 binding energies of H, O and small molecules on Ru, Rh and Ir, derived from measurements, the mean absolute error was 0.33 eV (29% of the mean size) in rev-vdW-DF2, 0.49 (43%) in r²SCAN+rVV10, 0.33 (29%) in optB88-vdW and 0.29 (25%) in RPBE. In rev-vdW-DF2, all of them were too strong. RPBE's error is mostly that of NH₃ and two alkanes, which it binds too weakly or not at all. In rev-vdW-DF2, 7 differences between them of over 0.2 eV (0.61 on average) were 25% off, and 100% had the right sign. So rev-vdW-DF2 missed our pass mark (0.2 eV and 25%, with differences under 50% off and 85% right in sign). Trends between faces are barely tested. No measured case had a halogen, a precursor or a large ligand, or was on Mo or a compound."], "this_network": {"fragments": 11, "steps": {"with a saddle": 5, "with no saddle on their lowest proposed path": 2, "with an estimated top": 2, "dropped, since a fragment of theirs falls apart by itself": 2, "left out for want of a value": 1}, "layers": 2, "left_out": ["H2* + Cl* → HCl* + H*"]}, "how_steps_are_given": "Each functional's list is the reaction energy and the barrier (electronic, in eV), and log10 of the rate constant per second at 200, 300 and 400 °C. All are for the bare face, and count from reactants that lie apart, so crowding changes them. A rate is the constant times each reactant's coverage, and a landing's is for one site at its dose's pressure. The bonds and the prefactor are rev-vdW-DF2's, and the prefactor goes with the electronic barrier at 300 °C. The lists of fastest steps rank only scissions, chosen transfers and desorption, and not additions or most other reverse steps, which may be faster.", "cycle": {"simulation": "rev-vdW-DF2's at 450 °C", "outcome": "self-limited growth", "its last cycle's balance for each Mo atom, to two figures, without traces but with side reactions, which an endless supply of gas can make huge": "6300 MoCl5(g) + 3.1 H2(g) → Mo(s) + 6300 MoCl4(g) + 3100 Cl2(g) + 6.2 HCl(g) + 0.43 Cl(g)", "doubt": "For its gases to leave at 450 °C, the model's crowding has to weaken their binding: MoCl4's by at least 3.2 eV, Cl2's by at least 4.1 eV and Cl's by at least 2.5 eV. On a real face they may stay, or react in another way.", "route": "One closed route along that cycle's net flows, for one unit of Mo. Others run beside it, so its net reaction needn't be the balance.", "net": {"reaction": "MoCl5(g) + 5/2 H2(g) → Mo(s) + 5 HCl(g)", "electronic energy, and free energy at 200, 300 and 400 °C with each gas at 1 bar, in eV": {"rev-vdW-DF2": [0.67, -0.34, -0.55, -0.76], "r²SCAN+rVV10": [0.77, -0.23, -0.45, -0.65], "optB88-vdW": [1.02, 0.02, -0.2, -0.4], "RPBE": [0.49, -0.52, -0.73, -0.94]}, "agreement": "The functionals agree on the sign at 300 °C, where they differ by up to 0.53 eV, or 110% of its mean size.", "by_other_methods": {"about": "Enthalpy at 298 K, partly from measurement. The gases and the solid's free atoms are in each method, in Gaussians, with rev-vdW-DF2's vibrations. The atoms condense by their elements' measured enthalpies of sublimation (CRC Handbook, 2000), and a compound forms from its elements in rev-vdW-DF2. It has no spin–orbit coupling, whose lowering of a heavy atom would put deposition further downhill. No rate or simulation uses it. Against the tabulated enthalpies of 12 reductions of gaseous halides and oxides by H₂, the mean absolute error was 0.46 eV (20% of the mean size) in ωB97M-V, 0.55 (23%) in ωB97M(2) and 0.35 (15%) in CCSD(T). So ωB97M-V missed our pass mark (0.5 eV and 15%). On the 26 reactions by which the slabs' methods were checked, the mean absolute error was 0.72 eV (21% of the mean size) in ωB97M-V, 0.85 (25%) in ωB97M(2) and 0.32 (9.4%) in CCSD(T). On the 3 that burn ligands, the mean absolute error was 1.68 eV (2.7% of the mean size) in ωB97M-V, 1.68 (2.7%) in ωB97M(2) and 0.32 (2.1%) in CCSD(T) (on the 1 that gave a value). No scored case had Rh or Ir.", "enthalpy_at_25_°C_eV": {"CCSD(T)": -1.01, "ωB97M-V": -1.13, "ωB97M(2)": -0.66}}}, "doses": [{"dose": "MoCl5", "sum": "MoCl5(g) → Mo(s) + 5 Cl*", "steps": [{"step": "MoCl5(g) → MoCl5*", "rev-vdW-DF2": [-7.03, 0.0, 3.7, 3.6, 3.6], "r²SCAN+rVV10": [-7.63, 0.0, 3.7, 3.6, 3.6], "optB88-vdW": [-6.9, 0.0, 3.7, 3.6, 3.6], "RPBE": [-4.84, 0.0, 3.7, 3.6, 3.6]}, {"step": "MoCl5* → MoCl2* + 3 Cl*, with no saddle by assumption", "note": "Many starts of MoCl5* fell apart as they relaxed on the learned potential PET-MAD, so the simulation lets it split and rejoin with no saddle, beside any path that has one. DFT didn't test that.", "reaction_energy_eV": {"rev-vdW-DF2": -3.47, "r²SCAN+rVV10": -3.67, "optB88-vdW": -3.5, "RPBE": -3.93}}, {"step": "MoCl2* → MoCl* + Cl*", "rev-vdW-DF2": [-0.35, 0.17, 11.2, 11.5, 11.7], "r²SCAN+rVV10": [-0.43, 0.12, 11.7, 11.9, 12.1], "optB88-vdW": [-0.35, 0.17, 11.2, 11.5, 11.7], "RPBE": [-0.48, 0.14, 11.5, 11.7, 11.9], "bonds_at_the_saddle": "Mo–Cl 2.72 Å", "log10_prefactor": 13.0}, {"step": "MoCl* → Mo* + Cl*", "rev-vdW-DF2": [-0.07, 0.25, 10.2, 10.7, 11.0], "r²SCAN+rVV10": [-0.05, 0.3, 9.7, 10.2, 10.6], "optB88-vdW": [-0.1, 0.22, 10.5, 10.9, 11.2], "RPBE": [-0.13, 0.24, 10.3, 10.8, 11.1], "bonds_at_the_saddle": "Mo–Cl 2.88 Å", "log10_prefactor": 12.9}, {"step": "Mo* → Mo(s)", "reaction_energy_eV": {"rev-vdW-DF2": -0.52, "r²SCAN+rVV10": -0.58, "optB88-vdW": -0.5, "RPBE": -0.5}}]}, {"dose": "H2", "sum": "5/2 H2(g) + 5 Cl* → 5 HCl(g)", "steps": [{"step": "H2(g) → H2*", "times": "5/2", "rev-vdW-DF2": [-0.44, 0.0, 5.8, 5.7, 5.7], "r²SCAN+rVV10": [-0.57, 0.0, 5.8, 5.7, 5.7], "optB88-vdW": [-0.41, 0.0, 5.8, 5.7, 5.7], "RPBE": [-0.27, 0.0, 5.8, 5.7, 5.7]}, {"step": "H2* → 2 H*", "times": "5/2", "rev-vdW-DF2": [-1.09, 0.04, 13.0, 13.1, 13.1], "r²SCAN+rVV10": [-1.22, 0.01, 13.0, 13.1, 13.1], "optB88-vdW": [-1.1, 0.05, 13.0, 13.1, 13.1], "RPBE": [-1.1, 0.03, 13.0, 13.1, 13.1], "bonds_at_the_saddle": "H–H 1.11 Å", "log10_prefactor": 13.4}, {"step": "Cl* + H* → HCl*", "times": "5", "note": "Its lowest proposed path had no saddle. Any further barrier is the height of a pose on that path over the lowest one.", "rev-vdW-DF2": [2.77, 2.77, -16.2, -11.0, -7.3], "r²SCAN+rVV10": [3.0, 3.0, -18.4, -12.8, -8.8], "optB88-vdW": [2.81, 2.81, -16.6, -11.3, -7.6], "RPBE": [2.79, 2.79, -16.3, -11.0, -7.3], "log10_prefactor": 13.4}, {"step": "HCl* → HCl(g)", "times": "5", "rev-vdW-DF2": [0.41, 0.41, 10.5, 11.2, 11.6], "r²SCAN+rVV10": [0.52, 0.52, 9.4, 10.2, 10.8], "optB88-vdW": [0.41, 0.41, 10.5, 11.2, 11.6], "RPBE": [-0.03, 0.0, 13.0, 13.1, 13.1], "log10_prefactor": 14.8}]}]}, "competing_reactions": {"fastest_steps_of_each_reactant_and_ligand": {"MoCl5*": [{"step": "MoCl5* → MoCl2* + 3 Cl*, with no saddle by assumption", "values": "as above"}, {"step": "MoCl5* → MoCl4* + Cl*", "note": "In DFT further bonds parted beyond its top.", "rev-vdW-DF2": [-1.16, 0.0, 12.3, 12.3, 12.3], "r²SCAN+rVV10": [-1.27, 0.0, 12.5, 12.5, 12.4], "optB88-vdW": [-1.25, 0.0, 12.3, 12.3, 12.3], "RPBE": [-1.3, 0.0, 12.4, 12.4, 12.4], "bonds_at_the_saddle": "Mo–Cl 2.58 Å", "log10_prefactor": 12.3}, {"step": "MoCl5* → MoCl5(g)", "rev-vdW-DF2": [7.03, 7.03, -55.7, -42.9, -33.9], "r²SCAN+rVV10": [7.63, 7.63, -62.2, -48.2, -38.4], "optB88-vdW": [6.9, 6.9, -54.4, -41.8, -32.9], "RPBE": [4.84, 4.84, -32.4, -23.6, -17.5], "log10_prefactor": 18.9}], "H2*": [{"step": "H2* → 2 H*", "values": "as above"}, {"step": "H2* → H2(g)", "rev-vdW-DF2": [0.44, 0.44, 10.3, 11.0, 11.5], "r²SCAN+rVV10": [0.57, 0.57, 8.9, 9.9, 10.5], "optB88-vdW": [0.41, 0.41, 10.6, 11.3, 11.8], "RPBE": [0.27, 0.27, 12.1, 12.5, 12.8], "log10_prefactor": 14.9}]}, "the_precursor_alone": {"about": "One dose and purge of the precursor on the clean face at 400 °C, in rev-vdW-DF2's simulation.", "gases_given_off_less_taken_up_per_nm2": {"MoCl5(g)": -400, "MoCl4(g)": 400, "Cl2(g)": 200, "Cl(g)": 0.008}, "left_on_each_nm2": {"Cl*": 11}, "doubt": "For its gases to leave at 400 °C, the model's crowding has to weaken their binding: MoCl4's by at least 3.4 eV and Cl2's by at least 4.3 eV. On a real face they may stay, or react in another way.", "one_of_its_routes": "MoCl5(g) → MoCl4(g) + 1/2 Cl2(g)", "steps": [{"step": "MoCl5(g) → MoCl5*", "values": "as above"}, {"step": "MoCl5* → MoCl4* + Cl*", "values": "as above"}, {"step": "MoCl4* → MoCl4(g)", "rev-vdW-DF2": [5.97, 5.97, -44.8, -33.9, -26.3], "r²SCAN+rVV10": [6.21, 6.21, -47.5, -36.1, -28.2], "optB88-vdW": [5.9, 5.9, -44.1, -33.3, -25.8], "RPBE": [3.86, 3.86, -22.4, -15.4, -10.5], "log10_prefactor": 18.5}, {"step": "2 Cl* → Cl2(g)", "times": "1/2", "note": "No minimum was found for Cl2*, whose pieces stand for it.", "rev-vdW-DF2": [6.57, 6.57, -53.7, -41.7, -33.2], "r²SCAN+rVV10": [7.18, 7.18, -60.2, -47.0, -37.8], "optB88-vdW": [6.62, 6.62, -54.3, -42.1, -33.6], "RPBE": [5.96, 5.96, -47.2, -36.3, -28.6], "log10_prefactor": 16.1}]}, "by_thermodynamics": {"about": "Each reactant's most favourable overall reaction by itself or with the film, whatever its rate, among the calculated solids and this network's gases, by rev-vdW-DF2's free energy at 300 °C.", "MoCl5": {"reaction": "3/2 Mo(s) + MoCl5(g) → 5/2 MoCl2(s)", "electronic energy, and free energy at 200, 300 and 400 °C with each gas at 1 bar, in eV": {"rev-vdW-DF2": [-3.11, -1.89, -1.65, -1.41], "r²SCAN+rVV10": [-3.41, -2.19, -1.95, -1.71], "optB88-vdW": [-3.35, -2.12, -1.88, -1.64], "RPBE": [-1.74, -0.52, -0.28, -0.04]}, "agreement": "The functionals agree on the sign at 300 °C, where they differ by up to 1.67 eV, or 116% of its mean size."}, "H2": "none"}, "decomposition_in_the_gas": {"method": "Single points in Gaussian bases in our DFT code, on PBE0-D3(BJ) structures, for the single steps that a search with the learned potential OrbMol-v2 found likeliest. Saddles have transition-state theory's rates, and bonds that break without one a ceiling, from rejoining at every collision. The rates are for 10 Pa of the vapour in 100 Pa of N2, and are forward ones alone, so less is lost where the products rejoin. Surfaces, chains and routes of several steps aren't counted, and can be far faster. Against 5 measured rates of silanes' and aluminium alkyls' eliminations at high pressure, the rates were off by a mean factor of 18.1 in ωB97M-V, 19.8 in PBE0-D3(BJ) and 86.0 in r²SCAN-D4. As free-energy barriers, in ωB97M-V, 8 differences between them of over 0.2 eV (0.68 on average) were 29% off, and 100% had the right sign. So ωB97M-V missed our pass mark (tenfold, with differences under 50% off and 85% right in sign). No transition metal's rate was checked, nor the slowing at low pressure. These rates aren't in the simulation.", "MoCl5": {"fastest_at_400_°C": "MoCl5 → MoCl4 + Cl", "log10 of a ceiling on the calculated channels' forward rate per second at 200, 300 and 400 °C": {"ωB97M-V": [-2.2, 0.4, 2.0], "PBE0-D3(BJ)": [-3.7, -0.8, 1.1], "r²SCAN-D4": [-5.9, -2.4, -0.1], "ωB97M(2)": [-4.0, -1.0, 0.9], "CCSD(T)": [-3.0, -0.3, 1.5]}}, "H2": {"fastest_at_400_°C": "H2 → 2 H", "log10 of a ceiling on the calculated channels' forward rate per second at 200, 300 and 400 °C": {"ωB97M-V": [-39.8, -31.6, -25.8], "PBE0-D3(BJ)": [-38.0, -30.1, -24.5], "r²SCAN-D4": [-39.4, -31.3, -25.6], "ωB97M(2)": [-39.8, -31.6, -25.8], "CCSD(T)": [-40.2, -31.9, -26.1]}}}}, "simulated_growth": {"about": "Simulated every 25 °C. Growth is the metal's atoms a nm² in the last cycle, and counts from 0.15. It's unlimited, as in chemical vapour deposition, if it's over 30 or if a dose of the precursor by itself still deposits over a quarter as much after 200 to 1,900 s of it, on the shared steps, which lack any traps or routes that this cycle's add. That deposit may then still be changing, by tenfold or more. What one reactant deposits otherwise is named at about that share, and etching is a net loss of the metal. Such rates assume an endless supply of gas. Self-limited growth needn't be saturated, since the cycle may clear the residues that stop a reactant by itself. A window is where growth is self-limited, the metal's share of the deposit is within 9 at.% of the film's, the precursor doesn't go on depositing with its residues, and no foreign solid is named. One is named only if it's favoured at the end of every dose (in unlimited growth, of the precursor's), among the elements and the incomplete set of compounds, nearly all binary, that were calculated. The face also has to hold over one atom a nm² of each of its foreign elements, even if only in whole ligands, so a solid may be favoured within a window too. Of several, the one that gains most for each of its atoms is named, though another may be more stable. All four functionals put every checked deposition from a halide, a carbonyl or RuO4 too far uphill, by about half of its enthalpy's mean size, so a lack of growth, or etching, may be false even where they agree.", "doubt": "Its outcome depends on steps whose tops weren't found. In the model all sites are alike, and each fragment and top has the best place that was found, so on this face every site can act as the step's edge, and the terraces have no paths of their own. Up to 400 °C the film is etched as MoCl4 in only some functionals (250 to 400 °C in RPBE), so that may be their error.", "rev-vdW-DF2": {"outcomes": {"50 to 275 °C": "no growth of Mo, with solid MoCl2 favoured", "300 to 425 °C": "no growth of Mo", "450 to 600 °C": "self-limited growth", "625 to 650 °C": "etching"}, "°C": [100, 150, 200, 250, 300, 350, 400], "Mo in a cycle": [0, 0, 0, 0, -0.0059, -0.0089, 0.012], "Mo from the precursor alone": [0, 0, 0, 0, 0, 0, -0.026], "at_400_°C_where_the_cycles_give_no_growth": {"left_on_each_nm2": {"Cl*": 10}, "most_limiting_step": "Cl* + H* → HCl*, in the dose and purge of H2. Its barrier on the bare face is 2.77 eV. Made ten times faster both ways, it raises the growth a few cycles later from 0.012 to 0.2, the most of 6 tried that pile up no residue. Over the last 20 of 200 more cycles the mean growth is 0.2 with that haste, and 0.012 without."}}, "r²SCAN+rVV10": {"outcomes": {"50 to 325 °C": "no growth of Mo, with solid MoCl2 favoured", "350 to 500 °C": "no growth of Mo", "525 to 650 °C": "self-limited growth"}, "°C": [100, 150, 200, 250, 300, 350, 400], "Mo in a cycle": [0, 0, 0, 0, 0, -0.012, -0.049], "Mo from the precursor alone": [0, 0, 0, 0, 0, 0, 0], "at_400_°C_where_the_cycles_give_no_growth": {"left_on_each_nm2": {"Cl*": 10}}}, "optB88-vdW": {"outcomes": {"50 to 300 °C": "no growth of Mo, with solid MoCl2 favoured", "325 to 475 °C": "no growth of Mo", "500 to 550 °C": "self-limited growth", "575 °C": "no growth of Mo", "600 to 650 °C": "etching"}, "°C": [100, 150, 200, 250, 300, 350, 400], "Mo in a cycle": [0, 0, 0, 0, -0.01, -0.056, -0.053], "Mo from the precursor alone": [0, 0, 0, 0, 0, 0, -0.068], "at_400_°C_where_the_cycles_give_no_growth": {"left_on_each_nm2": {"Cl*": 10}}}, "RPBE": {"outcomes": {"50 to 225 °C": "no growth of Mo, with solid MoCl2 favoured", "250 to 650 °C": "etching"}, "°C": [100, 150, 200, 250, 300, 350, 400], "Mo in a cycle": [0, 0, 0, -0.92, -0.95, -32000, -31000], "Mo from the precursor alone": [0, 0, 0, -0.089, -0.95, -32000, -31000], "at_225_°C_where_the_cycles_give_no_growth": {"left_on_each_nm2": {"Cl*": 11, "H*": 0.089}}}, "rev-vdW-DF2, if every adsorbate crowds every other": {"50 to 350 °C": "no growth of Mo, with solid MoCl2 favoured", "375 to 600 °C": "no growth of Mo", "625 to 650 °C": "etching"}, "rev-vdW-DF2, if a metal atom can join or leave the film with one halogen, as at a kink": {"50 to 275 °C": "no growth of Mo, with solid MoCl2 favoured", "300 to 425 °C": "no growth of Mo", "450 to 525 °C": "self-limited growth", "550 to 650 °C": "etching"}}, "one_simulated_cycle": {"about": "Cycle 3 of rev-vdW-DF2's simulation at 450 °C, on each nm². Only the largest amounts are given.", "doses": [{"dose": "MoCl5", "gases_given_off_less_taken_up": {"MoCl5(g)": -1000, "MoCl4(g)": 1000, "Cl2(g)": 510, "Cl(g)": 0.07}, "left_after_its_purge": {"Cl*": 10}}, {"dose": "H2", "gases_given_off_less_taken_up": {"HCl(g)": 1.0, "H2(g)": -0.5}, "left_after_its_purge": {"Cl*": 9.5}}]}, "simulated_window_up_to_400_°C": {"rev-vdW-DF2": "none", "r²SCAN+rVV10": "none", "optB88-vdW": "none", "RPBE": "none", "agreement": "No functional has one.", "rev-vdW-DF2, if every adsorbate crowds every other": "none", "rev-vdW-DF2, if the steps whose tops weren't found have no barrier": "275 to 400 °C", "rev-vdW-DF2, if a metal atom can join or leave the film with one halogen, as at a kink": "none", "solids_within_a_cycle": "At 450 °C rev-vdW-DF2 favours solid MoCl2 after MoCl5, by 0.34 eV an atom. The model keeps such atoms on top, for another dose to remove, so a real film may be less pure, or that solid."}}